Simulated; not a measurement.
{"series": "recombinative desorption, as the site changes (reaction: Br* + H* → HBr(g); crystal: Si; face: (001)-2×1; cover of the other sites: none; site's atoms: Ge and Ge)", "what_changes": "the site", "about": "These values are gathered from the members' own records, and the series may have further members that aren't given here. A pair of members is compared in the methods that have both. The methods disagree on it if two put it in opposite orders, each by more than any stated margin, and it's otherwise too close to tell if one is within that margin. Signs are counted likewise. A percentage is null where the mean size is within the margin. Agreement between methods doesn't show that they're right.", "quantities": [{"quantity": "the largest rise on the whole way from the reactants to the products, any desorption included, in eV", "methods_and_checks": ["Plane-wave PAW DFT on slabs in the DFT code, with no zero-point terms. A learned potential proposed the structures, r²SCAN+rVV10 converged them, and any other method is a single point on those. This sort of step missed our check against measurements. Against 6 measured barriers to the desorption of H₂ from Si, Ge and diamond, and of HCl and HBr from Ge, with zero-point terms added and the lowest of our mechanisms for each, r²SCAN+rVV10 was off by 0.33 eV on average (15% of their mean size), and too high in 4. On the same structures the error was 0.34 eV (15%) in HSE06-D3(BJ), 0.43 eV (19%) in rev-vdW-DF2, 0.49 eV (21%) in RPBE. Of 8 differences over 0.3 eV between those cases, r²SCAN+rVV10 had the right sign in 8, and was off by 0.63 eV (39%) on average. Most of the references rest on desorption peaks with an assumed prefactor, and are uncertain by about 15%. The largest misses, on diamond, are each for one mechanism. RPBE has no dispersion term, so can put a state that dispersion binds, as it does a large adsorbed molecule, far too high. The methods' agreement is therefore also counted without it."], "members": [{"member": "at facing atoms of two dimer rows (Ge–Br and Ge–H)", "note": "No saddle was found. Its own record lists a doubt. In one of its states a bare dimer is flat, and the methods disagree on what that costs.", "r²SCAN+rVV10": 2.0, "HSE06-D3(BJ)": 1.94, "rev-vdW-DF2": 1.48, "RPBE": 1.11}, {"member": "at neighbouring atoms of two dimers in one row (Ge–Br and Ge–H)", "note": "No path was found."}, {"member": "at the two atoms of one dimer (Ge–Br and Ge–H)", "note": "No saddle was found.", "r²SCAN+rVV10": 2.16, "HSE06-D3(BJ)": 2.17, "rev-vdW-DF2": 1.84, "RPBE": 1.47}], "agreement": {"margin": 0.03, "all methods but RPBE": {"on_each_member's_sign": {"agree": 2, "disagree": 0}, "on_each_pair's_order": {"agree": 1, "disagree": 0}}, "all methods": {"on_each_member's_sign": {"agree": 2, "disagree": 0}, "on_each_pair's_order": {"agree": 1, "disagree": 0}}, "HSE06-D3(BJ) against r²SCAN+rVV10": {"on_each_member's_sign": {"agree": 2, "disagree": 0}, "on_each_pair's_order": {"agree": 1, "disagree": 0}, "mean_difference": -0.025, "mean_absolute_difference_as_percent_of_the_mean_size": 1.7, "mean_absolute_difference_in_changes_between_members_as_percent_of_their_mean_size": 43.7}, "rev-vdW-DF2 against r²SCAN+rVV10": {"on_each_member's_sign": {"agree": 2, "disagree": 0}, "on_each_pair's_order": {"agree": 1, "disagree": 0}, "mean_difference": -0.42, "mean_absolute_difference_as_percent_of_the_mean_size": 20.2, "mean_absolute_difference_in_changes_between_members_as_percent_of_their_mean_size": 125.0}, "RPBE against r²SCAN+rVV10": {"on_each_member's_sign": {"agree": 2, "disagree": 0}, "on_each_pair's_order": {"agree": 1, "disagree": 0}, "mean_difference": -0.79, "mean_absolute_difference_as_percent_of_the_mean_size": 38.0, "mean_absolute_difference_in_changes_between_members_as_percent_of_their_mean_size": 125.0}}}, {"quantity": "the reaction energy, in eV", "methods_and_checks": ["Plane-wave PAW DFT on slabs in the DFT code, with no zero-point terms. A learned potential proposed the structures, r²SCAN+rVV10 converged them, and any other method is a single point on those. This sort of step missed our check against measurements. Against 6 measured barriers to the desorption of H₂ from Si, Ge and diamond, and of HCl and HBr from Ge, with zero-point terms added and the lowest of our mechanisms for each, r²SCAN+rVV10 was off by 0.33 eV on average (15% of their mean size), and too high in 4. On the same structures the error was 0.34 eV (15%) in HSE06-D3(BJ), 0.43 eV (19%) in rev-vdW-DF2, 0.49 eV (21%) in RPBE. Of 8 differences over 0.3 eV between those cases, r²SCAN+rVV10 had the right sign in 8, and was off by 0.63 eV (39%) on average. Most of the references rest on desorption peaks with an assumed prefactor, and are uncertain by about 15%. The largest misses, on diamond, are each for one mechanism. RPBE has no dispersion term, so can put a state that dispersion binds, as it does a large adsorbed molecule, far too high. The methods' agreement is therefore also counted without it."], "members": [{"member": "at facing atoms of two dimer rows (Ge–Br and Ge–H)", "note": "Its own record lists a doubt. In one of its states a bare dimer is flat, and the methods disagree on what that costs.", "r²SCAN+rVV10": 2.0, "HSE06-D3(BJ)": 1.94, "rev-vdW-DF2": 1.48, "RPBE": 1.11}, {"member": "at neighbouring atoms of two dimers in one row (Ge–Br and Ge–H)", "note": "Its own record lists a doubt.", "r²SCAN+rVV10": 2.04, "HSE06-D3(BJ)": 2.0, "rev-vdW-DF2": 1.54, "RPBE": 1.18}, {"member": "at the two atoms of one dimer (Ge–Br and Ge–H)", "r²SCAN+rVV10": 2.16, "HSE06-D3(BJ)": 2.17, "rev-vdW-DF2": 1.84, "RPBE": 1.47}], "agreement": {"margin": 0.03, "all methods but RPBE": {"on_each_member's_sign": {"agree": 3, "disagree": 0}, "on_each_pair's_order": {"agree": 3, "disagree": 0}}, "all methods": {"on_each_member's_sign": {"agree": 3, "disagree": 0}, "on_each_pair's_order": {"agree": 3, "disagree": 0}}, "HSE06-D3(BJ) against r²SCAN+rVV10": {"on_each_member's_sign": {"agree": 3, "disagree": 0}, "on_each_pair's_order": {"agree": 3, "disagree": 0}, "mean_difference": -0.03, "mean_absolute_difference_as_percent_of_the_mean_size": 1.8, "mean_absolute_difference_in_changes_between_members_as_percent_of_their_mean_size": 43.7}, "rev-vdW-DF2 against r²SCAN+rVV10": {"on_each_member's_sign": {"agree": 3, "disagree": 0}, "on_each_pair's_order": {"agree": 3, "disagree": 0}, "mean_difference": -0.447, "mean_absolute_difference_as_percent_of_the_mean_size": 21.6, "mean_absolute_difference_in_changes_between_members_as_percent_of_their_mean_size": 125.0}, "RPBE against r²SCAN+rVV10": {"on_each_member's_sign": {"agree": 3, "disagree": 0}, "on_each_pair's_order": {"agree": 3, "disagree": 0}, "mean_difference": -0.813, "mean_absolute_difference_as_percent_of_the_mean_size": 39.4, "mean_absolute_difference_in_changes_between_members_as_percent_of_their_mean_size": 125.0}}}]}